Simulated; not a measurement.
{"formula": "Sc4Ru2CuIn", "space_group": "R-3m", "property": "optical response and colour of a metal", "method": {"name": "r²SCAN", "program": "dft", "known_error": "In our tests on 21 metals, its reflectance near 633 nm missed the measured one by 4 percentage points in the median, but by 19 to 28 in copper, TiN and AuAl₂, and in an earlier test by 38 in VN."}, "notes": ["The spectrum is that of independent particles, without local fields or spin–orbit coupling. The free electrons' damping isn't calculated, but taken as 0.1 eV. The transitions between bands are smeared by 0.1 eV, and their lifetimes, which would smooth peaks and dips, are left out.", "A reflectance is a flat surface's at normal incidence, and the colour is that of its mirror reflection in daylight. They and ε are means over polarisations. The film is free-standing and has that mean ε, and the sunlight is AM1.5G. The sphere is far smaller than the wavelength, and a value for a range is a mean over photon energy. The dip is the lowest clear local minimum from 390 to 750 nm, and its place is only rough.", "The lowest plasmon is taken as the first energy at which ε₁ rises through zero with an ε₂ under 2, or under 5 if that zero is sharp. The strongest peak of energy loss can lie far higher. Over 8 eV ε₁ often grazes zero, so the plasmon can be many eV wide, and another zero could have counted. Its energy hasn't been tested against measurement."], "values": {"unscreened_plasma_energy_of_free_electrons_eV": 4.26, "least_unscreened_plasma_energy_over_polarisations_eV": 4.18, "polarisation_of_plasmon_and_onset": "none, as they are those of the mean ε", "lowest_plasmon_eV": 13.53, "interband_onset_eV": null, "reflectance_percent": {"450 nm": 44, "550 nm": 46, "633 nm": 41, "650 nm": 41}, "permittivity_at_633_nm": {"ε1": 4.7, "ε2": 13}, "dip_in_reflectance": {"wavelength_nm": 670, "reflectance_percent": 40}, "interband_ε2": {"0.5 eV": 50, "0.75 eV": 48, "1 eV": 31, "1.25 eV": 18, "1.5 eV": 13, "2 eV": 13, "3 eV": 12, "5 eV": 8.7}, "colour_CIELAB": {"L*": 73, "a*": -5, "b*": 1, "C*": 5}, "sunlight_absorbed_by_an_opaque_piece_percent": 45, "daylight_through_a_10_nm_film_percent": 29, "width_of_hyperbolic_range_eV": 0.0, "absorption_of_a_small_sphere_in_water_um2_per_um3": {"400 to 700 nm": 16, "700 to 1350 nm": 8.4}, "mean_interband_ε2_from_800_to_2500_nm": 30}, "structure": {"cell": {"a": 4.649, "c": 22.816}, "sites": [["Sc", "6c", 0, 0, 0.1187], ["Sc", "6c", 0, 0, 0.37], ["Ru", "6c", 0, 0, 0.249], ["Cu", "3a", 0, 0, 0], ["In", "3b", 0, 0, 0.5]], "relaxed_in": "r²SCAN", "starting_structure": "a calculated one from the Alexandria database"}, "ground_state": {"method": "r²SCAN", "program": "dft", "energy_above_hull_meV_per_atom": 85, "magnetic_order": "none"}, "notes_on_the_results": {"notes": ["The free electrons' plasma energy is 4.26 eV (4.3 across c and 4.2 along c). The mean ε₁ first rises through zero at 1.72 eV, but with an ε₂ of 11 that is too damped to count as a plasmon. The lowest zero that is sharp, or has little loss, is the plasmon at 13.53 eV.", "Up to 8 eV, the mean ε₂ of the transitions between bands has local peaks of 16 at 2.3 eV and 15 at 3.7 eV. It is already over 1 at 0.3 eV, the lowest energy that is looked at, so no onset is given. A clear window, in which it stays under 1 just above the plasmon, is looked for only where the plasmon lies under 5 eV.", "Between 0.5 and 5 eV, a small sphere of it in water absorbs with its most prominent peak at 1.68 eV, where its cross-section for each volume is 16 μm² per μm³ and ε is −1.8 + 9.9i for the polarisation that absorbs most. By 5 eV that cross-section has risen further, to 61. The sphere's plasmon needs ε₁ near −3.5 and a small ε₂.", "From 4.19 eV to 4.25 eV, ε₁ is negative for one polarisation and positive for another. But to count as hyperbolic it has to be larger in size than ε₂ in both, and no such range is 0.05 eV wide. Within that stretch it comes nearest at 4.24 eV, where ε is 0.06 + 13i across c and −1.9 + 14i along c."]}, "run_times": {"this_property": ["r²SCAN single point with independent-particle optics (8 atoms, 500 k-points, 129 bands, k·p interpolation between the k-points): 2.7 min on 4 vCPUs (Intel Xeon)."]}}